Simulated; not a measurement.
{"formula": "CuZnNiF6", "space_group": "P4_2nm", "property": "Bader charges", "method": {"name": "r²SCAN+U (U = 3 eV on Cu and 2.4 eV on Ni), with Bader's analysis of the density", "program": "our DFT code", "known_error": "In our tests on over 100 crystals, our DFT code's and VASP's mean charges of an element differed by 0.01 e in the median, and by about 0.3 e at most, in perchlorates, where our DFT code's match a calculation with all the electrons."}, "notes": ["A Bader charge is not an oxidation state: in a salt it's usually smaller, and in an alloy it also counts how the atoms share the space.", "Our own script averages the atoms' charges, and gives any maximum of the density on a bond between two like atoms of a non-metal or metalloid to those atoms.", "The remaining notes are on the crystal's structure and ground state.", "In our tests on five chlorides and bromides, the gap in r²SCAN with a U was up to 1.5 eV too narrow. We have tested no fluoride, whose gap may be several eV too narrow.", "r²SCAN+U can choose the wrong magnetic order, or give one to a crystal that really has none.", "Where Cu is beyond divalent, the gap and the moments can be false: r²SCAN with a U gave both to LaCuO₃, whose films are paramagnetic metals (Wang et al., arXiv:2504.07369, 2025)."], "caution": "The crystal's structure or ground state is in some doubt; see the notes after the results.", "structure": {"cell": {"a": 4.615, "c": 9.513}, "sites": [["Cu", "2a", 0, 0, 0], ["Zn", "2a", 0, 0, 0.3316], ["Ni", "2a", 0, 0, 0.6665], ["F", "4c", 0.1976, 0.1976, 0.829], ["F", "4c", 0.2041, 0.2041, 0.5005], ["F", "4c", 0.1996, 0.1996, 0.1679]], "relaxed_in": "r²SCAN+U (U = 3 eV on Cu and 2.4 eV on Ni)", "starting_structure": "a calculated one from the Alexandria database"}, "values": {"mean_charges_e": {"Cu": 1.47, "Zn": 1.54, "Ni": 1.51, "F": -0.75}, "mean_basin_volumes_Å3": {"Cu": 8.8, "Zn": 8.6, "Ni": 8.8, "F": 12.5}}, "ground_state": {"method": "r²SCAN+U", "program": "our DFT code", "energy_above_hull_meV_per_atom": 14, "magnetic_order": "ferrimagnetic", "kind_of_order_is_decided_in_this_method": false}, "notes_on_the_results": {"notes": ["The remaining notes are on the crystal's structure and ground state.", "The magnetic order is undecided, since the lowest states are too close to rank with confidence."]}, "run_times": {"this_property": ["Our DFT code, r²SCAN+U single point with Bader charges (18 atoms, 192 k-points, spin-polarised): 1.7 min on 4 vCPUs (AMD EPYC)."]}}